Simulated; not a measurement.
{"formula": "PdZn2", "space_group": "Cmcm", "property": "relaxed structure and formation energy", "method": {"name": "r²SCAN", "program": "dft", "known_error": "On alloys and other crystals with few anions or none in our tests, it missed measured formation enthalpies by 0.05 eV per atom and volumes by 1.5% on average. Its competing phases and elements may have used any of our builds. Put on one zero, their energies agreed within 0.13 meV per atom in nine of ten, but about one magnetic run in fifty ended in another state."}, "notes": ["The hull is built from a list of measured and predicted phases of these elements, in the same method. Most of those were relaxed by a learned potential and then loosely by DFT, which in a few left the potential's cell as it was.", "In our tests the cohesive energies of 22 transition metals missed by 0.4 eV per atom on average, and a compound carries its elements' errors in proportion.", "The states at the Fermi level are averaged over about 0.1 eV.", "A label such as Zn1 counts that element's sites, in the structure's order.", "The formation energy is relative to fcc Pd (ferromagnetic in r²SCAN, unlike the real metal; the moments lower that metal by about 10 meV per Pd atom) and hcp Zn."], "caution": "Some of these results are doubtful; see the notes after them.", "structure": {"cell": {"a": 3.515, "b": 12.197, "c": 3.904}, "sites": [["Pd", "4c", 0, 0.0915, 0.25], ["Zn", "4c", 0, 0.4234, 0.25], ["Zn", "4c", 0, 0.7548, 0.25]], "relaxed_in": "r²SCAN", "before_relaxation": {"source": "a calculated one from the Open Quantum Materials Database", "space_group": "Cmcm", "cell": {"a": 2.844, "b": 13.902, "c": 4.374}, "sites": [["Pd", "4c", 0, 0.1114, 0.25], ["Zn", "4c", 0, 0.4443, 0.25], ["Zn", "4c", 0, 0.7758, 0.25]]}}, "values": {"formation_energy_eV_per_atom": -0.448, "energy_above_hull_meV_per_atom": 2, "cohesive_energy_eV_per_atom": 2.8, "band_gap_eV": 0.0, "states_at_fermi_level_per_eV_per_atom": 0.23, "unenhanced_sommerfeld_coefficient_mJ_per_K2_per_mol_of_atoms": 0.53, "density_g_per_cm3": 9.41, "volume_Å3_per_atom": 13.95, "magnetic_order": "none", "dimensions_of_bonding": 3, "is_polar": false, "nearest_neighbours_Å": {"Pd–Zn": 2.63, "Zn–Zn": 2.63}, "neighbours": {"Pd": "10 Zn at 2.63 to 2.71 Å and 2 Pd at 2.97 Å [cuboctahedron]", "Zn1": "6 Pd (4 at 2.63 and 2 at 2.70 Å) and 6 Zn (4 at 2.70 and 2 at 2.92 Å) [cuboctahedron]", "Zn2": "8 Zn (4 at 2.63, 2 at 2.70 and 2 at 2.92 Å) and 4 Pd (2 at 2.66 and 2 at 2.71 Å) [cuboctahedron]"}, "lowest_mixture_of_other_formulas": [{"formula": "PdZn3", "space_group": "I4/mmm", "share_of_atoms": 0.667, "formation_energy_eV_per_atom": -0.376, "structure_is_from": "the Materials Project"}, {"formula": "PdZn", "space_group": "P4/mmm", "share_of_atoms": 0.333, "formation_energy_eV_per_atom": -0.596, "structure_is_from": "the Materials Project"}], "energy_above_that_mixture_meV_per_atom": 2}, "notes_on_the_results": {"notes": ["DFT reaches this structure both by itself and after a learned potential has taken the relaxation's first steps. No distortion of lower symmetry was looked for, except any that an order of spins or orbitals brings, so the crystal may be unstable against one.", "The crystal's relaxation moved far from the starting structure.", "Another structure of this formula, one from the Materials Project in space group Cmm2, lies 3 meV per atom above the crystal, which counts as a tie, and has nearly the same volume.", "No lower state came from starting with parallel spins."]}, "run_times": {"relaxation_and_ground_state": ["The learned potential PET-MAD, first guess at the structure, which DFT may not use (6 atoms): 11 s on 4 vCPUs (AMD EPYC).", "r²SCAN single point, 6 runs (6 atoms): from 8 s (400 k-points, light settings) to 16 s (1,080 k-points) on 4 vCPUs (Intel Xeon), summing to 70 s.", "r²SCAN relaxation, 4 runs (6 atoms): from 16 s (200 k-points, 4 steps) to 98 s (450 k-points, 19 steps) on 4 vCPUs (Intel Xeon), summing to 3.3 min.", "r²SCAN relaxation (6 atoms, 1,080 k-points, 6 steps): 11 s on 16 vCPUs (Intel Xeon).", "r²SCAN single point with band energies (6 atoms, 576 k-points, bands at 415 k-points): 17 s on 16 vCPUs (Intel Xeon).", "Together these used 26 vCPU-minutes."]}}